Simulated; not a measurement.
{"formula": "Fe3Ge2O8", "space_group": "P2_1/c", "property": "Bader charges", "method": {"name": "r²SCAN+U (U = 2.5 eV on Fe), with Bader's analysis of the density", "program": "our DFT code", "known_error": "In our tests on over 100 crystals, our DFT code's and VASP's mean charges of an element differed by 0.01 e in the median, and by about 0.3 e at most, in perchlorates, where our DFT code's match a calculation with all the electrons."}, "notes": ["Sites are numbered by element in the order of the structure's list, and are given only where an element's atoms differ by 0.05 e or more.", "A Bader charge is not an oxidation state: in a salt it's usually smaller, and in an alloy it also counts how the atoms share the space.", "Our own script averages the atoms' charges, and gives any maximum of the density on a bond between two like atoms of a non-metal or metalloid to those atoms.", "The remaining notes are on the crystal's structure and ground state.", "In our tests on oxides, the gap in r²SCAN with a U missed measured ones by 0.5 eV on average, and was about as often too wide as too narrow.", "r²SCAN+U can choose the wrong magnetic order, or give one to a crystal that really has none."], "structure": {"cell": {"a": 8.548, "b": 8.336, "c": 9.215, "beta": 117.65}, "sites": [["Fe", "4e", 0.07, 0.143, 0.1052], ["Fe", "4e", 0.1959, 0.6161, 0.8721], ["Fe", "4e", 0.3447, 0.6151, 0.6405], ["Ge", "4e", 0.2176, 0.5204, 0.2323], ["Ge", "4e", 0.3698, 0.2496, 0.4865], ["O", "4e", 0.0492, 0.1214, 0.6331], ["O", "4e", 0.0871, 0.5985, 0.6275], ["O", "4e", 0.1701, 0.6385, 0.3671], ["O", "4e", 0.2027, 0.1195, 0.3589], ["O", "4e", 0.2915, 0.6291, 0.1153], ["O", "4e", 0.297, 0.1315, 0.0993], ["O", "4e", 0.405, 0.1066, 0.8585], ["O", "4e", 0.4345, 0.6532, 0.8869]], "relaxed_in": "r²SCAN+U (U = 2.5 eV on Fe)", "starting_structure": "a measured one from the Crystallography Open Database"}, "values": {"mean_charges_e": {"Fe": 1.82, "Ge": 2.47, "O": -1.3}, "charges_of_unlike_sites_e": {"Fe1": 1.96, "Fe2": 1.98, "Fe3": 1.53}, "mean_basin_volumes_Å3": {"Fe": 8.2, "Ge": 7.8, "O": 13.1}}, "ground_state": {"method": "r²SCAN+U", "program": "our DFT code", "energy_above_hull_meV_per_atom": 14, "magnetic_order": "ferrimagnetic"}, "run_times": {"this_property": ["Our DFT code, r²SCAN+U single point with Bader charges (52 atoms, 72 k-points, spin-polarised): 2.5 min on 16 vCPUs (AMD EPYC)."]}}